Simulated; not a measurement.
{"formula": "ZrTe2", "space_group": "P6_3mc", "property": "band gap", "method": {"name": "HSE06, without phonons or spin–orbit coupling, but for the values that name the coupling", "program": "dft", "known_error": "In our tests HSE06 closed several narrow gaps, of up to 0.3 eV, and an optical one of 0.75 eV. A zero can also be false where the real crystal has a lower symmetry."}, "notes": ["The calculation keeps the crystal's symmetry, so it could miss a gap that needs orbitals or charges to order, or atoms to pair."], "structure": {"cell": {"a": 3.991, "c": 13.755}, "sites": [["Zr", "2b", "1/3", "2/3", 0], ["Te", "2a", 0, 0, 0.1291], ["Te", "2b", "1/3", "2/3", 0.3717]], "relaxed_in": "r²SCAN+rVV10", "starting_structure": "a calculated one from the Open Quantum Materials Database"}, "values": {"band_gap_eV": 0.0, "band_gap_with_spin_orbit_eV": 0.0}, "ground_state": {"method": "r²SCAN+rVV10", "program": "dft", "energy_above_hull_meV_per_atom": 9, "band_gap_eV": 0.0, "band_gap_with_spin_orbit_eV": 0.0, "magnetic_order": "none"}, "notes_on_the_results": {"notes": ["The valence and conduction bands overlap, by at least 0.12 eV.", "When HSE06 is made self-consistent with spin–orbit coupling, any gap is still under 0.05 eV.", "The remaining notes are on the crystal's structure and ground state.", "The crystal's relaxation began in space group Cmc2_1 with 6 atoms in the primitive cell, and ended within 0.03 Å of the higher symmetry of space group P6_3mc.", "The crystal lies 9 meV per atom above another structure of this formula, one from the Materials Project in space group P-3m1.", "Spin–orbit coupling takes the ground state's density of states at the Fermi level from 0.21 to 0.29 per eV per atom."]}, "run_times": {"this_property": ["HSE06 single point (6 atoms, 96 k-points): 60 s on 16 vCPUs (AMD EPYC).", "HSE06+SOC single point (6 atoms, 96 k-points): 8.4 min on 16 vCPUs (AMD EPYC).", "Together these used 2.5 vCPU-hours."]}}